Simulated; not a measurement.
{"formula": "GaGeTe", "space_group": "R-3m", "property": "point defect", "of": {"defect": "I on Te's site"}, "method": {"name": "HSE06 supercell at one k-point, with the atoms held where r²SCAN+rVV10 left them after a search in PBEsol, and corrected for its size", "program": "VASP 6.6.1, with our DFT code for the band gap and the permittivities, and pydefect 0.10.1 for the correction", "known_error": "Twenty donors' levels were 0.13 eV from measured ones on average, but the eight deeper than 0.1 eV were 0.3 off and the worst 1.2."}, "notes": ["Only the nearest neighbours are listed, so longer bonds may be left out.", "The remaining notes are on the crystal's structure and ground state.", "Without spin–orbit coupling, a narrow gap in r²SCAN+rVV10 of a compound of Sb, Te, Hg or Tl can be too wide as well as too narrow."], "caution": "Some of these results are doubtful; see the notes after them.", "values": {"host_band_gap_eV": 0.9, "stable_charges": [1, -1], "further_charges_may_be_stable": true, "transition_levels": [{"charges": "+1/-1", "above_valence_band_eV": 0.85, "below_conduction_band_eV": 0.04}]}, "structure": {"cell": {"a": 4.05, "c": 35.078}, "sites": [["Ga", "6c", 0, 0, 0.2472], ["Ge", "6c", 0, 0, 0.178], ["Te", "6c", 0, 0, 0.3835]], "relaxed_in": "r²SCAN+rVV10", "starting_structure": "a calculated one from the Materials Project"}, "ground_state": {"method": "r²SCAN+rVV10", "program": "our DFT code", "energy_above_hull_meV_per_atom": 0, "magnetic_order": "none"}, "notes_on_the_results": {"notes": ["Charges from +1 to −1 were calculated, in a supercell of 48 atoms whose images lie 10.7 Å apart. There, at one mean-value k-point, away from Γ, VASP relaxed ten defect structures with PBEsol, and then, with r²SCAN+rVV10, the best at each charge that the defect held. A relaxation stops, often at its first step in the second functional, once it is predicted to gain under 4 meV more in the first or 8 meV in the second, and that gain is counted. One that runs out of steps may have up to 50 meV left. The size correction (after Kumagai and Oba) uses a static permittivity of 8.3 to 12.7 by axis, from our DFT code's perturbation theory with r²SCAN. That functional gives this crystal a direct gap of only 0.55 eV, so the permittivity is a rough one, from a coarse k-mesh that avoids the points of high symmetry.", "VASP then ran HSE06 on three of the defect's structures and on the perfect cell, with the atoms held. Those are the states that were stable in r²SCAN or might become so, and the hybrid hasn't tested any other charge. The valence-band top is the perfect cell's highest level, moved by r²SCAN's step from its k-point to the true top, and the gap of 0.9 eV is HSE06's by our DFT code. These values leave out spin–orbit coupling, which narrows the ground state's gap by 0.07 eV.", "As the Fermi level rises through the gap, the defect's charge goes from +1 to −1. (+1/−1) lies 0.85 eV above the valence-band top and 0.04 eV below the conduction-band bottom. It takes more than one electron at once, but there the charge 0 lies 0.03 eV higher by a hydrogen-like estimate, so near that a negative U isn't shown.", "Counting from the valence-band top, the study from r²SCAN+rVV10's energies, in the same gap, has (+1/−1) at 0.73 eV.", "At a charge of +1, it has 3 Ga at 2.82 Å, where Te had 3 Ga at 2.66 Å. At a charge of −1, it has 2 Ga at 2.72 Å, where Te had 3 Ga at 2.66 Å (of which 1 Ga is now 4.01 Å away), and one Ga atom has moved 1.5 Å away from the defect's site.", "The level (+1/−1) lies so near the conduction-band bottom that the charge −1 may not be stable."]}, "run_times": {"this_property": ["Our DFT code, r²SCAN single point, 2 runs (6 atoms): 6 s (64 k-points) and 7 s (338 k-points) on 4 vCPUs (AMD EPYC).", "Our DFT code, r²SCAN single point with band energies, 3 runs (6 atoms): from 7 s (98 k-points, bands at 4 k-points) to 13 s (169 k-points, bands at 88 k-points) on 4 vCPUs (AMD EPYC), summing to 29 s.", "Our DFT code, HSE06 single point with band energies (6 atoms, 100 k-points, bands at 2 k-points): 15 min on 16 vCPUs (AMD EPYC).", "Our DFT code, r²SCAN DFPT permittivity and Born charges with their ground state (6 atoms, 64 k-points): 5.6 min on 4 vCPUs (AMD EPYC).", "Our DFT code, r²SCAN DFPT Γ-point phonons with their ground state (6 atoms, 64 k-points): 9.0 min on 4 vCPUs (AMD EPYC).", "pydefect, finite-size charge corrections, 11 runs: 2 to 3 s each on 4 vCPUs, summing to 23 s.", "Its runs, timed or not, include those on the perfect crystal, and the semilocal search for the defect's structures."]}}